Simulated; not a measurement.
{"formula": "La2CoAlO6", "space_group": "R-3", "property": "dielectric response", "method": {"name": "r²SCAN+U (U = 2.3 eV on Co) perturbation theory, at 0 K", "program": "dft", "known_error": "In our tests against measurements, in r²SCAN without a U, electronic permittivities over 5, in transition metals' compounds, were typically 16% too high (12 crystals), and static ones from 20 to 40 were 16% off (20, mostly measured at room temperature)."}, "notes": ["The indices and the reflectance, at normal incidence, hold well below the gap and above the vibrations, and the polarisability is by Clausius and Mossotti's relation. A single permittivity is a mean over directions, and the single index and the reflectance follow from the mean electronic permittivity. The principal indices are listed lowest first, and the birefringence is their spread.", "Tensors have x along a and y in the plane of a and b, and a Born tensor is that of the atom at its site's listed position, with a row for each direction of the field.", "The listed frequencies are harmonic, at Γ and transverse, with each degenerate set given once. Stability away from Γ wasn't calculated.", "The remaining notes are on the crystal's structure and ground state.", "In a compound of low-spin Fe, Co or Ni without moments, the gap in r²SCAN+U can be too wide as well as too narrow."], "caution": "Some of these results are doubtful; see the notes after them.", "structure": {"cell": {"a": 5.379, "c": 13.082}, "sites": [["La", "6c", 0, 0, 0.2498], ["Co", "3a", 0, 0, 0], ["Al", "3b", 0, 0, 0.5], ["O", "18f", 0.002, 0.4641, 0.2495]], "relaxed_in": "r²SCAN+U (U = 2.3 eV on Co)", "starting_structure": "a calculated one from the Alexandria database"}, "values": {"static_permittivity": 24.0, "electronic_permittivity": 5.2, "ionic_permittivity": 18.8, "refractive_index": 2.28, "principal_refractive_indices": [2.266, 2.287, 2.287], "birefringence": 0.022, "reflectance_below_the_gap": 0.152, "electronic_polarisability_Å3_per_formula_unit": 15.2, "static_permittivity_tensor": [[22.9, 0, 0], [0, 22.9, 0], [0, 0, 26.2]], "electronic_permittivity_tensor": [[5.23, 0, 0], [0, 5.23, 0], [0, 0, 5.13]], "born_charges_e": [{"site": "La", "mean": 4.4, "tensor": [[4.47, -0.06, 0], [0.06, 4.47, 0], [0, 0, 4.27]]}, {"site": "Co", "mean": 2.16, "tensor": [[2.19, 0.15, 0], [-0.15, 2.19, 0], [0, 0, 2.1]]}, {"site": "Al", "mean": 3.75, "tensor": [[3.76, 0.21, 0], [-0.21, 3.76, 0], [0, 0, 3.73]]}, {"site": "O", "mean": -2.45, "tensor": [[-2.61, -0.19, 0.32], [-0.11, -2.35, 0.14], [0.3, 0.17, -2.4]]}], "infrared_active_frequencies_cm-1": [158, 176, 300, 361, 390, 407, 436, 438, 609, 622], "permittivity_that_each_adds": [5.38, 8.13, 0.01, 0.06, 1.06, 2.81, 0.35, 0.22, 0.3, 0.48], "other_optical_frequencies_cm-1": [52, 139, 155, 185, 418, 444, 559, 761], "highest_polar_longitudinal_frequency_cm-1": 719}, "ground_state": {"method": "r²SCAN+U", "program": "dft", "energy_above_hull_meV_per_atom": 0, "magnetic_order": "none"}, "notes_on_the_results": {"notes": ["The k-mesh may be coarse for the vibrations. It wasn't refined further, since a small error in their forces would change the static permittivity by under 4%.", "Of the 18.8 that the ions add to the mean permittivity, 8.13 comes from the vibration at 176 cm⁻¹ (kinetic energy 39% La, 35% O and 22% Co), 5.38 from that at 158 cm⁻¹ (39% La, 38% O and 19% Co) and 2.81 from that at 407 cm⁻¹ (53% O, 30% Co and 16% Al). The polar vibrations' mean frequency, weighted by what each adds and taken over inverse squares, is 193 cm⁻¹.", "The lowest optical vibration's kinetic energy is 96% O, and the highest one's 100% O.", "The structure's symmetry forbids piezoelectricity.", "The remaining notes are on the crystal's structure and ground state.", "In its magnetic order, a distortion shifts atoms by up to 0.02 Å, which is averaged out in the structure that is given."]}, "run_times": {"this_property": ["r²SCAN+U DFPT Γ-point phonons, permittivity and Born charges with their ground state (10 atoms, 5×5×5 k-mesh, further k-points of its own for the field's response): 42 s on 16 vCPUs (Intel Xeon)."]}}